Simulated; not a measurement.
{"formula": "AgInTeS", "space_group": "Cc", "property": "point defect", "of": {"defect": "N on S's site"}, "method": {"name": "r²SCAN+rVV10 supercell at one k-point, searched from several starting structures in PBEsol, corrected for its size, and set against HSE06's band edges", "program": "VASP 6.6.1, with our DFT code for the band edges and the permittivity, and pydefect 0.10.1 for the correction", "known_error": "Twenty-four acceptors' levels were 0.26 eV from measured ones on average, and mostly too deep; formation energies were 0.5 eV off for Schottky and Frenkel pairs, nearly all in halides, and a like calculation of neutral oxygen vacancies was 0.8 eV off."}, "notes": ["Charges from +1 to −1 were calculated, in a supercell of 48 atoms whose images lie 11.4 Å apart. There, at one mean-value k-point, away from Γ, VASP relaxed eight defect structures with PBEsol, and then, with r²SCAN+rVV10, the best at each charge that the defect held. A relaxation stops, often at its first step in the second functional, once it is predicted to gain under 4 meV more in the first or 8 meV in the second, and that gain is counted. One that runs out of steps may have up to 50 meV left. The size correction (after Kumagai and Oba) uses a static permittivity of 10.8 to 12.1 by axis.", "N₂ is taken as no richer than at 1000 K and 1 bar, and all else is at 0 K.", "Only the nearest neighbours are listed, so longer bonds may be left out.", "The remaining notes are on the crystal's structure and ground state.", "r²SCAN+rVV10 puts Cu's and Ag's filled d levels too high, so such a compound's gap is typically 0.6 to 1.1 eV too narrow, and can close."], "caution": "Some of these results are doubtful; see the notes after them.", "structure": {"cell": {"a": 8.691, "b": 8.729, "c": 7.32, "beta": 124.99}, "sites": [["Ag", "4a", 0, 0.1568, 0], ["In", "4a", 0.0345, 0.3861, 0.5001], ["Te", "4a", 0.1433, 0.1172, 0.7469], ["S", "4a", 0.1464, 0.3856, 0.2531]], "relaxed_in": "r²SCAN+rVV10", "starting_structure": "a calculated one from the Open Quantum Materials Database"}, "values": {"host_band_gap_eV": 1.15, "stable_charges": [0, -1], "transition_levels": [{"charges": "0/-1", "above_valence_band_eV": 0.04, "below_conduction_band_eV": 1.11, "kind": "shallow acceptor"}], "formation_energy_with_fermi_level_at_valence_band_top_eV": {"0": 3.56, "-1": 3.6}, "formation_energy_with_fermi_level_in_mid_gap_eV": 3.02, "growth_for_these_energies": {"favours_the_defect": "most", "chemical_potentials_from_elements_at_0_K_eV": {"N": -1.03, "S": -0.77}, "in_equilibrium_with": ["the phases into which the crystal would decompose, in its place", "elemental Ag", "N₂ gas at 1000 K and 1 bar", "solid Ag₂Te from the Materials Project", "solid AgIn₅S₈ from the Materials Project", "solid AgInTe₂ from the Materials Project"]}}, "ground_state": {"method": "r²SCAN+rVV10", "program": "our DFT code", "energy_above_hull_meV_per_atom": 34, "magnetic_order": "none"}, "repeats": [{"of": "the study of a defect", "report": ["With r²SCAN+rVV10, our DFT code recomputed the charge states that are stable or nearly so, on VASP's structures, with its own PAW files and elemental energies. The conditions of growth, the permittivity and HSE06's shift of the band edges weren't recomputed. Our DFT code's orbitals weren't examined, so VASP's runs decide which states count, and which of them move with a band edge. VASP's values are in brackets. Counting from the valence-band top, it has (0/−1) shallow, about 0.041 eV from the valence-band top by a hydrogen-like model (shallow, about 0.04 eV from the valence-band top by a hydrogen-like model). The defect's formation energy in mid-gap is 3.14 eV (3.02 eV). A shallow level comes from our DFT code's own mass, but the search for a deeper state wasn't repeated.", "VASP finds no donor level, and the states that our DFT code repeated give none. A shallow level is a hydrogen-like estimate from our DFT code's own mass, and the search for a deeper state wasn't repeated."], "run_times": {"this_calculation": ["Our DFT code, r²SCAN+rVV10 single point, 3 runs (48 atoms, 1 k-point): from 29 s to 65 s (spin-polarised) on 4 vCPUs (Intel Xeon), summing to 2.1 min.", "pydefect, finite-size charge corrections: 2 s on 4 vCPUs (AMD EPYC).", "Our DFT code, r²SCAN+rVV10 single point with band energies, 2 runs (8 atoms, 80 k-points): 16 s (bands at 4 k-points) and 20 s (bands at 26 k-points) on 4 vCPUs (Intel Xeon).", "Together these used 11 vCPU-minutes."]}}], "notes_on_the_results": {"notes": ["Aligned by the mean electrostatic potential, HSE06's valence-band top lies 0.32 eV below r²SCAN+rVV10's, and its conduction-band bottom 0.19 eV above r²SCAN+rVV10's, whose gap is 0.64 eV with the supercell's settings. These values leave out spin–orbit coupling, which narrows the ground state's gap by 0.05 eV. Unless it is said below, a deep level stays put while those edges move, so its depth changes by that edge's shift.", "The level (0/−1) is shallow: no deeper state of its hole was found by a search that began in PBEsol, and a hydrogen-like model with a calculated band mass of 0.38 free-electron masses binds it by roughly 0.04 eV.", "At a charge of −1, it has 2 In at 2.09 Å and 2 Ag at 2.21 Å, where S had 2 In at 2.50 Å and 2 Ag at 2.52 to 2.55 Å.", "These energies put the crystal 34 meV per atom above its competing phases of other formulas, so it is taken as level with them, which narrows the chemical potentials' range or fixes them.", "With the Fermi level at the valence-band top, the formation energy is 3.89 eV at a charge of +1. By these runs that charge is never stable, and in a larger cell the defect may not keep it."]}, "run_times": {"this_property": ["Our DFT code, r²SCAN single point, 2 runs (8 atoms): 7 s (45 k-points) and 15 s (180 k-points) on 4 vCPUs (AMD EPYC).", "Our DFT code, r²SCAN single point with band energies (8 atoms, 5×5×5 k-mesh, bands at 171 k-points): 21 s on 16 vCPUs (AMD EPYC).", "Our DFT code, r²SCAN single point with band energies (8 atoms, 5×5×5 k-mesh, bands at 5 k-points): 23 s on 4 vCPUs (AMD EPYC).", "Our DFT code, HSE06 single point with band energies (8 atoms, 75 k-points, bands at 1 k-point): 2.2 min on 16 vCPUs (AMD EPYC).", "Our DFT code, HSE06 single point (8 atoms, 75 k-points): 1.8 min on 16 vCPUs (AMD EPYC).", "Our DFT code, r²SCAN single point with band energies (8 atoms, 80 k-points, bands at 4 k-points): 12 s on 4 vCPUs (AMD EPYC).", "Our DFT code, r²SCAN DFPT Γ-point phonons, permittivity and Born charges with their ground state (8 atoms, 180 k-points, further k-points of its own for the field's response): 2.6 min on 16 vCPUs (AMD EPYC).", "pydefect, finite-size charge corrections, 8 runs: 2 s each on 4 vCPUs (Intel Xeon), summing to 16 s.", "Its runs, timed or not, include those on the perfect crystal, and any on an element, but not those behind its hull of competing phases."]}}